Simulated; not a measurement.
{"formula": "K2CuGa3Se6", "space_group": "C2/c", "property": "relaxed structure and ground state", "method": {"name": "RPBE", "program": "dft", "in_general": "The crystal is relaxed with density functional theory in a plane-wave PAW code, using RPBE, a GGA functional, with spin. DFT starts from a learned potential's guess (PET-MAD or PET-OMat) where that lies near the starting structure, and from the starting structure too where the guess goes far. A few collinear magnetic orders are tried wherever a moment survives, and the relaxation keeps the starting symmetry unless such an order lowers it. All this is at 0 K, for perfectly ordered crystals, without zero-point energy, spin–orbit coupling, a Hubbard U or long-range dispersion forces."}, "values": {"volume_Å3_per_atom": 28.92, "density_g_per_cm3": 3.95, "formation_energy_eV_per_atom": -0.779, "band_gap_eV": 1.0, "least_direct_gap_eV": 1.0, "magnetic_order": "none"}, "structure": {"cell": {"a": 11.372, "b": 11.411, "c": 21.59, "beta": 97.65}, "sites": [["K", "8f", 0.0858, 0.1928, 0.0805], ["K", "8f", 0.1704, 0.4333, 0.4193], ["Cu", "8f", 0.2516, 0.3132, 0.2501], ["Ga", "4e", 0, 0.0563, 0.25], ["Ga", "4e", 0, 0.5697, 0.25], ["Ga", "8f", 0.0329, 0.187, 0.8791], ["Ga", "8f", 0.2179, 0.4369, 0.6226], ["Se", "8f", 0.0884, 0.3001, 0.5535], ["Se", "8f", 0.1027, 0.436, 0.1839], ["Se", "8f", 0.1125, 0.058, 0.6811], ["Se", "8f", 0.1359, 0.1902, 0.3161], ["Se", "8f", 0.1475, 0.3159, 0.8187], ["Se", "8f", 0.1884, 0.074, 0.9466]], "relaxed_in": "RPBE", "starting_structure": "a measured one from the Crystallography Open Database", "before_relaxation": {"space_group": "C2/c", "cell": {"a": 11.031, "b": 11.05, "c": 20.808, "beta": 97.71}, "sites": [["K", "8f", 0.0847, 0.1906, 0.0797], ["K", "8f", 0.1667, 0.4371, 0.4196], ["Cu", "8f", 0.2499, 0.3129, 0.2504], ["Ga", "4e", 0, 0.0569, 0.25], ["Ga", "4e", 0, 0.5678, 0.25], ["Ga", "8f", 0.0323, 0.1871, 0.8809], ["Ga", "8f", 0.2174, 0.4381, 0.6202], ["Se", "8f", 0.0854, 0.302, 0.5499], ["Se", "8f", 0.101, 0.4343, 0.1808], ["Se", "8f", 0.1129, 0.0582, 0.6795], ["Se", "8f", 0.1355, 0.1903, 0.3184], ["Se", "8f", 0.1479, 0.3168, 0.8204], ["Se", "8f", 0.1862, 0.0725, 0.9505]]}}, "measured": ["Measured at an unlisted temperature: a = 11.031 Å, b = 11.050 Å, c = 20.808 Å and β = 97.71° (Ma et al., Inorganic Chemistry, 2003; COD 4313156). The relaxed volume is 10.5% larger. In the measured cell, the relaxed fractional coordinates put every atom within 0.09 Å of its measured place."], "notes_on_the_results": {"notes": ["Relaxed K₂CuGa₃Se₆: space group C2/c, 48 atoms in the primitive cell, 28.92 Å³ per atom, 3.95 g/cm³", "Neighbours: K1 and K2 have 7 Se at 3.49 to 3.81 Å [1 more Se at 4.33 to 4.34 Å]. Cu has 4 Se (2 at 2.48 and 2 at 2.50 Å) [CuSe₄ tetrahedron, angles 106 to 114°]. Ga1, Ga2, Ga3 and Ga4 have 4 Se at 2.45 to 2.50 Å [GaSe₄ tetrahedron, angles 104 to 117°]. Se1 and Se6 have 2 Ga at 2.49 to 2.50 Å (107 to 108° apart) and 3 K at 3.50 to 3.81 Å. Se2, Se3, Se4 and Se5 have 2 Ga at 2.45 to 2.48 Å, 1 Cu at 2.48 to 2.50 Å and 2 K at 3.49 to 3.58 Å. The shortest Ga–Ga distance is 3.92 Å and Cu–Ga 3.94 Å.", "Formation energy: −0.779 eV per atom, from bcc K (space group Im-3m), fcc Cu (space group Fm-3m), α-Ga (space group Cmce) and trigonal Se (space group P3_121).", "Magnetism: no moments survive from a start with parallel spins.", "Band gap (RPBE): 1.00 eV, direct, at Γ."]}, "run_times": {"this_calculation": ["The learned potential PET-MAD, first guess at the structure, which DFT may not use (48 atoms): 14 s on 4 vCPUs (AMD EPYC).", "RPBE single point, 3 runs (48 atoms): from 19 s (9 k-points, spin-polarised) to 55 s (64 k-points) on 16 vCPUs (AMD EPYC), summing to 1.7 min.", "RPBE relaxation, 2 runs (48 atoms): 22 s (9 k-points, 6 steps) and 31 s (16 k-points, 2 steps) on 16 vCPUs (AMD EPYC).", "RPBE single point with band energies, 2 runs (48 atoms, 18 k-points): 47 s (bands at 20 k-points) and 77 s (bands at 51 k-points) on 16 vCPUs (Intel Xeon).", "Together these used 76 vCPU-minutes."]}}